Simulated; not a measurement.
{"title": "CH₃F breaking its C–F bond, on bare Pt(111)", "sort": "an etchant's dissociation", "process": "chemical etching, by neutral molecules or atoms in a vacuum, with no ions, light or solvent", "equation": "the surface + CH₃F(g) → CH₃ (on 1 Pt) + F (on 1 Pt)", "notation": "A star marks an atom that is bound to the rest of the solid, a dot a dangling bond, and (g) one molecule or atom in the gas.", "surface": "bare Pt(111).", "molecules": ["CH₃F, fluoromethane"], "series": [{"series": "A molecule breaks one of its bonds on a bare surface (the surface: bare Pt(111))", "what_changes": "the etchant", "here": "CH₃F"}, {"series": "A molecule breaks one of its bonds on a bare surface (the etchant: CH₃F)", "what_changes": "the surface and its site", "here": "bare Pt(111)"}], "method": {"slab": "The slab was cut from the bulk crystal, with 4 atomic layers. The lowest 2 are held at the bulk's places. For this record DFT relaxed all but the 32 held atoms of the slab's 64 (Pt₆₄), in a periodic cell of 11.10 by 11.10 Å at 120° (1.07 nm²) that is 25 Å high.", "dft": "Plane-wave PAW DFT, with a cutoff of 570 eV (around which the plane waves fade out), a 3×3 mesh of k-points centred on Γ, Gaussian smearing of 0.2 eV and a dipole correction. Each gas is one molecule in a box, at the same cutoff. Structures were converged on r²SCAN+rVV10's own forces, to 0.03 eV/Å unless a doubt says otherwise, by our optimiser, in which a learned potential only chooses the next point. Each energy is then a single point with a search for lower electronic states, magnetic ones included. The values in rev-vdW-DF2 and RPBE are such single points on r²SCAN+rVV10's structures, and not those methods' own minima or saddles. RPBE has no dispersion term, so can put a state that dispersion binds, as it does a large adsorbed molecule, far too high.", "search": "Paths were searched with the potential PET-MAD (PET-MAD-S 1.6, learned from r²SCAN without spin), with D3(BJ) added. From 2 choices of reacting atoms it relaxed 96 poses with the bonds half made, tried to climb from 14 of them to saddles, and drove the bonds from 10 other starts, and found 5 paths, repeats included. The choices were of these sorts: with only F drawn to Pt; with F drawn to Pt and C to Pt. 3 of the lowest paths were then tried in DFT. The record gives one that runs downhill from the gas if there is one, and otherwise the lowest, preferring those without side reactions. Each saddle has a negative curvature in DFT, and was followed down on both sides. A lower path, or another reaction altogether, may exist. Any barrier between the gas and the path's start wasn't searched for in DFT. Beside those counts, a second search from 32 new starts, with another learned potential, offered DFT one further path. The path that is given came from it. The lowest product was sought from poses of the whole gas, and then by 409 relaxations in another learned potential, with the fragments set down at random sites or as in like cases' products. DFT relaxed 3 of the forms that those searches gave. The times that are listed leave out those searches' runs on the potentials.", "zero_point_terms": "They are harmonic, from the vibrations of 6 atoms at and around the reacting bonds, with all the others held.", "warnings": "The optimiser's points go through the program's interface for dynamics, which can warn of a trajectory's energy whenever the search jumps to an unrelated structure. A real change of electronic state at a given structure shows against its single point, and is then listed as a doubt."}, "known_errors": ["This sort of step hasn't been checked against measurements. Where 17 saddles from the same search were set against experiments, mostly for small molecules on silicon and metals, r²SCAN+rVV10's energy from the gas was off by 0.38 eV on average (70% of their mean size), and too low in 16. In a related check of 14 measured bonds of H, O, Cl and I atoms to metals, r²SCAN+rVV10 overbound by a mean 12% (28% in the four with a halogen), where RPBE erred by 5%.", "In a random 44 steps with a whole barrier, a harder search from another seed moved that by a mean 0.04 eV (3%), and lowered no highest saddle by over 0.05 eV, but in two it found only a barrier 0.3 or 0.5 eV (5 or 48%) higher. Of eight with a partial or stray path, it lowered one by 1.05 eV (75% of those barriers' mean). Of 11 with no barrier, it gave a saddle in one. ", "Energies are electronic ones, extrapolated to no smearing, with no zero-point, thermal or entropy terms and no spin–orbit coupling. They hold for this slab and coverage, and the slab's size wasn't varied for this case."], "doubts": ["Some of these results are doubtful; see the notes after them."], "reacting_bonds": {"mechanism_searched": "One C–F bond parts. The halves were drawn towards open atoms of the surface, but are free to end anywhere, or to part further.", "site_and_mechanism": "with only F drawn to Pt", "bonds_to_break": ["F69–C65"], "pairs_that_the_search_drew_together": ["Pt49–F69"]}, "outcome": "One saddle was found on the path.", "values": [{"quantity": "barrier", "definition": "The energy of the saddle less that of the path's start.", "eV": {"r²SCAN+rVV10": 1.8, "rev-vdW-DF2": 1.76, "RPBE": 2.05}, "agreement": "The slab's 2 methods with dispersion span 0.04 eV, or 2% of r²SCAN+rVV10's value.", "zero_point_term_to_add_eV": {"r²SCAN+rVV10": -0.1}}, {"quantity": "saddle's energy from the gas", "definition": "The energy of the saddle less that of the reactants apart. It's negative where the saddle lies below the gas's level.", "eV": {"r²SCAN+rVV10": 1.49, "rev-vdW-DF2": 1.57, "RPBE": 2.23}, "agreement": "The slab's 2 methods with dispersion agree on the sign, and span 0.08 eV, or 5% of r²SCAN+rVV10's value. RPBE, without dispersion, has the same sign as r²SCAN+rVV10.", "zero_point_term_to_add_eV": {"r²SCAN+rVV10": -0.09}}, {"quantity": "reverse barrier", "definition": "The energy of the saddle less that of the path's end.", "eV": {"r²SCAN+rVV10": 1.93, "rev-vdW-DF2": 1.73, "RPBE": 1.78}, "agreement": "The slab's 2 methods with dispersion span 0.20 eV, or 10% of r²SCAN+rVV10's value.", "zero_point_term_to_add_eV": {"r²SCAN+rVV10": -0.05}}, {"quantity": "largest rise", "definition": "Each method's own largest rise from one state to a later one, between the reactants and the products, among the states that it calculated. In r²SCAN+rVV10 it's from the path's start to the saddle.", "eV": {"r²SCAN+rVV10": 1.8, "rev-vdW-DF2": 1.76, "RPBE": 2.23}, "agreement": "The slab's 2 methods with dispersion span 0.04 eV, or 2% of r²SCAN+rVV10's value.", "zero_point_term_to_add_eV": {"r²SCAN+rVV10": -0.1}}, {"quantity": "adsorption energy", "definition": "The energy of the path's start less that of the reactants apart. It's negative where the gas binds, before it reacts. Only places near the reacting sites were searched.", "eV": {"r²SCAN+rVV10": -0.31, "rev-vdW-DF2": -0.2, "RPBE": 0.18}, "agreement": "The slab's 2 methods with dispersion agree on the sign, and span 0.11 eV, or 35% of r²SCAN+rVV10's value. RPBE, without dispersion, has the opposite sign to r²SCAN+rVV10.", "zero_point_term_to_add_eV": {"r²SCAN+rVV10": 0.01}}, {"quantity": "reaction energy", "definition": "The energy of the path's end less that of the reactants apart. It's negative where the step releases energy. The product is the minimum in which this path ends, and may not be the lowest.", "eV": {"r²SCAN+rVV10": -0.43, "rev-vdW-DF2": -0.16, "RPBE": 0.45}, "agreement": "The slab's 2 methods with dispersion agree on the sign, and span 0.27 eV, or 63% of r²SCAN+rVV10's value. RPBE, without dispersion, has the opposite sign to r²SCAN+rVV10.", "zero_point_term_to_add_eV": {"r²SCAN+rVV10": -0.05}}], "rate_constants": {"about": "log₁₀ of rates in s⁻¹ over one saddle at one site, by harmonic transition-state theory. Each takes its method's energies, and r²SCAN+rVV10's quantum vibrations of the atoms that the zero-point terms cover, with those under 50 cm⁻¹ raised to that. The spread is that of the methods with dispersion. It isn't the whole error, since tunnelling, other paths, anharmonic motion and the other atoms' entropy are left out. None is given where a barrier is too low for the theory, or from a molecule that the method binds by under 3kT. They haven't been checked against measurements, and aren't rates of growth or etching.", "tables": [{"of": "From the gas over the saddle. It's for a free site and an ideal gas at 1 Torr, and holds while adsorbed molecules mostly desorb again. None is given where they would mostly fill the site.", "rates": [{"celsius": 25, "log10_per_second": {"r²SCAN+rVV10": -21.3, "rev-vdW-DF2": -22.6, "RPBE": -33.8}, "spread_in_decades": 1.3}, {"celsius": 250, "log10_per_second": {"r²SCAN+rVV10": -10.7, "rev-vdW-DF2": -11.5, "RPBE": -17.8}, "spread_in_decades": 0.8}, {"celsius": 600, "log10_per_second": {"r²SCAN+rVV10": -4.8, "rev-vdW-DF2": -5.2, "RPBE": -9.0}, "spread_in_decades": 0.4}]}, {"of": "From the path's start over the saddle. The molecule can desorb instead, so this doesn't rank gases by how readily they react.", "rates": [{"celsius": 25, "log10_per_second": {"r²SCAN+rVV10": -17.0, "rev-vdW-DF2": -16.4, "RPBE": null}, "spread_in_decades": 0.6}, {"celsius": 250, "log10_per_second": {"r²SCAN+rVV10": -4.5, "rev-vdW-DF2": -4.2, "RPBE": null}, "spread_in_decades": 0.3}, {"celsius": 600, "log10_per_second": {"r²SCAN+rVV10": 2.2, "rev-vdW-DF2": null, "RPBE": null}}]}, {"of": "Backwards from the path's end over the saddle.", "rates": [{"celsius": 25, "log10_per_second": {"r²SCAN+rVV10": -19.0, "rev-vdW-DF2": -15.7, "RPBE": -16.5}, "spread_in_decades": 3.3}, {"celsius": 250, "log10_per_second": {"r²SCAN+rVV10": -5.2, "rev-vdW-DF2": -3.2, "RPBE": -3.7}, "spread_in_decades": 2.0}, {"celsius": 600, "log10_per_second": {"r²SCAN+rVV10": 2.2, "rev-vdW-DF2": 3.4, "RPBE": 3.1}, "spread_in_decades": 1.2}]}]}, "notes": ["A separate search over sites and conformers found no product of this equation alone that lies more than 0.05 eV below this path's."], "states": {"about": "All of these are r²SCAN+rVV10's, unless a key names another method. An atom's number is its place in the cell, and a bonded neighbour is any atom within about 1.3 times the sum of the covalent radii, which at a saddle can be a mere contact. Energies count from the surface before the step, with any arriving gas far away. An imaginary wavenumber is from DFT's curvature along a direction that the optimiser's model gave, so its size is a lower limit. Stiff vibrations are the harmonic ones above 1300 cm⁻¹, of the atoms around the reacting bonds alone. Where a molecule has no bound empty level, its LUMO is a state of its box. A d band's centre is taken from 10 eV below the Fermi level to 5 eV above. The dipole is the whole cell's, and is positive where its positive end is on top.", "in_order": [{"state": "the surface before the step", "is": "a minimum", "bonded_neighbours_Å": {"Pt49": "9 Pt at 2.78 to 2.79"}, "bader_charges_e": {"Pt49": -0.05}, "work_function_eV": 5.82, "d_band_centres_from_the_fermi_level_eV": {"Pt49": -2.43}, "dipole_e_Å": 0.0}, {"state": "the arriving gas", "is": "a molecule of CH₃F", "lengths_Å": {"F69–C65": 1.39}, "stiff_vibrations_per_cm": [1481, 1491, 1491, 3025, 3110, 3112], "bonded_neighbours_Å": {"C65": "H67 1.09, H68 1.09, H66 1.09, F69 1.39", "F69": "C65 1.39"}, "bader_charges_e": {"C65": 0.62, "F69": -0.67}, "homo_lumo_gap_eV": {"r²SCAN+rVV10": 8.36}}, {"state": "the path's start", "is": "a minimum", "energy_eV": -0.31, "lengths_Å": {"F69–C65": 1.4, "Pt49–F69": 2.73}, "stiff_vibrations_per_cm": [1460, 1465, 1475, 2968, 3081, 3130], "bonded_neighbours_Å": {"Pt49": "9 Pt at 2.78 to 2.79", "C65": "H66 1.09, H68 1.09, H67 1.10, F69 1.40", "F69": "C65 1.40"}, "bader_charges_e": {"Pt49": 0.03, "C65": 0.57, "F69": -0.68, "sum over the atoms from the gas": -0.01}, "work_function_eV": 5.37, "dipole_e_Å": 0.27}, {"state": "the saddle", "is": "a saddle", "energy_eV": 1.49, "lengths_Å": {"F69–C65": 1.92, "Pt49–F69": 2.09}, "imaginary_wavenumber_per_cm": 666, "stiff_vibrations_per_cm": [1356, 1405, 2886, 3178, 3285], "bonded_neighbours_Å": {"Pt49": "F69 2.09, 9 Pt at 2.71 to 2.85", "C65": "H68 1.08, H66 1.08, H67 1.10", "F69": "Pt49 2.09"}, "bader_charges_e": {"Pt49": 0.21, "C65": 0.08, "F69": -0.56, "sum over the atoms from the gas": -0.18}, "work_function_eV": 5.31, "dipole_e_Å": 0.3}, {"state": "the path's end", "is": "a minimum", "energy_eV": -0.43, "lengths_Å": {"F69–C65": 3.01, "Pt49–F69": 1.96}, "stiff_vibrations_per_cm": [1412, 1416, 3016, 3130, 3136], "bonded_neighbours_Å": {"Pt49": "F69 1.96, 9 Pt at 2.78 to 2.82", "C65": "H66 1.09, H68 1.09, H67 1.09, Pt64 2.06", "F69": "Pt49 1.96"}, "bader_charges_e": {"Pt49": 0.32, "C65": -0.07, "F69": -0.58, "sum over the atoms from the gas": -0.53}, "work_function_eV": 5.92, "dipole_e_Å": -0.06, "other_bonds_since_the_reactants": "Pt64–C65 formed"}]}, "structures": {"about": "Positions in Å of the reacting groups and the atoms that hold them, with the vacuum along +z. The minima and saddles are r²SCAN+rVV10's. The slab is periodic in its plane, so two bonded atoms may be printed a cell apart.", "the path's start": "Pt49 0.00 6.41 12.79; Pt64 -1.39 4.00 12.79; C65 -0.71 5.20 16.12; H66 -0.04 4.74 16.85; H67 -0.99 4.48 15.34; H68 -1.60 5.60 16.60; F69 -0.03 6.26 15.52", "the saddle": "Pt49 0.07 6.47 12.81; Pt64 -1.35 4.05 12.86; C65 -1.20 4.45 15.40; H66 -0.30 4.27 15.97; H67 -1.60 3.55 14.90; H68 -1.94 5.11 15.81; F69 -0.28 6.04 14.83", "the path's end": "Pt49 0.00 6.41 12.86; Pt64 -1.41 3.98 12.98; C65 -1.43 3.94 15.03; H66 -0.40 4.03 15.36; H67 -1.89 3.01 15.36; H68 -2.01 4.81 15.36; F69 0.03 6.57 14.81"}, "notes_on_the_results": {"doubts": ["The program warned of the electronic state or energy of the surface before the step (unconfirmed nonmagnetic state).", "The program warned of the electronic state or energy of the path's start (unconfirmed nonmagnetic state).", "The program warned of the electronic state or energy of the saddle (unconfirmed nonmagnetic state).", "The program warned of the electronic state or energy of the path's end (unconfirmed nonmagnetic state)."]}, "run_times": ["search for the step's paths with the learned potential PET-MAD and D3(BJ) (69 atoms): 2,000 s on 16 vCPUs (AMD EPYC).", "starts for a second search with the learned potential PET-MAD and D3(BJ) (69 atoms): 176 s on 8 vCPUs (Intel Xeon).", "searches for saddles and their ends with a learned potential, and not DFT (69 atoms): 43 s on one shared H100.", "single points on a second search's paths with the learned potential PET-MAD and D3(BJ) (69 atoms): 23 s on 4 vCPUs (AMD EPYC).", "r²SCAN+rVV10 relaxation, with the learned potential PET-MAD choosing the steps, 5 runs (64 to 69 atoms): 194 to 280 s each on 16 vCPUs (AMD EPYC, AMD EPYC 9755, Intel Xeon).", "r²SCAN+rVV10 single point, with a search for lower electronic states, 8 runs (64 to 69 atoms): 1,842 to 7,354 s each on 16 vCPUs (AMD EPYC, AMD EPYC 9755, Intel Xeon, Intel Xeon 6975P-C).", "r²SCAN+rVV10 relaxation of a molecule in the DFT code, with the learned potential PET-MAD choosing the steps (5 atoms): 12 s on 8 vCPUs (AMD EPYC).", "r²SCAN+rVV10 single point of a molecule in the DFT code, with a search for lower electronic states (5 atoms): 22 s on 8 vCPUs (AMD EPYC).", "r²SCAN+rVV10 search for saddles and their ends in the DFT code, with the learned potential PET-MAD choosing the steps (69 atoms): 4,143 s on 16 vCPUs (Intel Xeon).", "rev-vdW-DF2 single point of a molecule in the DFT code, with a search for lower electronic states (5 atoms): 15 s on 8 vCPUs (AMD EPYC).", "RPBE single point of a molecule in the DFT code, with a search for lower electronic states (5 atoms): 9 s on 8 vCPUs (AMD EPYC).", "rev-vdW-DF2 single point, with a search for lower electronic states (64 atoms): 917 s on 16 vCPUs (AMD EPYC).", "RPBE single point, with a search for lower electronic states (64 atoms): 556 s on 16 vCPUs (Intel Xeon).", "rev-vdW-DF2 single points on 3 structures in the DFT code, with a search for lower electronic states (69 atoms): 1,364 s on 16 vCPUs (AMD EPYC).", "RPBE single points on 3 structures in the DFT code, with a search for lower electronic states (69 atoms): 1,292 s on 16 vCPUs (AMD EPYC).", "r²SCAN+rVV10 force constants by finite differences in the DFT code, 4 runs (64 to 69 atoms): 307 to 2,905 s each on 16 vCPUs (AMD EPYC, Intel Xeon).", "r²SCAN+rVV10 force constants by finite differences in the DFT code (5 atoms): 70 s on 8 vCPUs (AMD EPYC)."]}